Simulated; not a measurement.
{"formula": "TaOI2", "space_group": "C2/m", "property": "refractive index and optical absorption", "method": {"name": "r²SCAN+rVV10 by independent particles, moved to HSE06's gap, without excitons, local fields, phonons or spin–orbit coupling", "program": "dft", "known_error": "In our tests on 54 crystals with direct gaps over 1.2 eV, it missed the refractive index measured below the gap by 3% on average, while Abbe numbers were about a quarter too high, and absorption near the edge was often only half the measured."}, "notes": ["Local fields would lower the index and the absorption most for light polarised perpendicular to its layers. In our tests on four layered semiconductors, that index less the one within the layers was 0.2 to 0.6 too high, so a large birefringence may be half the real one, and a small one many times too small or of the wrong sign. If p, d or f levels of I form a band edge, spin–orbit coupling mixes them, which can brighten a weak or forbidden transition, though not one that parity forbids, and can shrink the spread between polarisations.", "The onsets share the error of HSE06's gap. We have no test on such crystals, and in our tests on other compounds of early transition metals HSE06 was usually wider than the measured gap, mostly an edge of absorption, by 0.4 to 1.0 eV.", "Coordinates of k are in the reciprocal axes of the conventional cell.", "The remaining notes are on the crystal's structure and ground state.", "The gap of a halide in r²SCAN+rVV10 is typically 25 to 35% too narrow, by our tests."], "caution": "Some of these results are doubtful; see the notes after them.", "structure": {"cell": {"a": 15.443, "b": 3.864, "c": 7.461, "beta": 105.29}, "sites": [["Ta", "4i", 0.0004, 0, 0.2945], ["O", "4i", 0.5007, 0, 0.2874], ["I", "4i", 0.1263, 0, 0.0679], ["I", "4i", 0.1547, 0, 0.5863]], "relaxed_in": "r²SCAN+rVV10", "starting_structure": "a measured one from the Crystallography Open Database"}, "values": {"refractive_index_at_long_wavelengths": 2.55, "electronic_permittivity": 6.52, "refractive_index_at_589_nm": 2.88, "refractive_index_at_589_nm_by_polarisation": {"perpendicular to the bc plane": 2.67, "along b": 2.69, "along c": 3.25}, "birefringence_at_long_wavelengths": 0.365, "birefringence_at_589_nm": 0.577, "abbe_number": null, "onset_of_direct_absorption_at_1_per_μm_eV": 2.19, "onset_above_band_gap_eV": 0.51, "onset_of_direct_absorption_at_10_per_μm_eV": 3.09, "direct_absorption_at_589_nm_per_μm": 0.017, "efficiency_of_an_ideal_solar_cell_0.5_μm_thick_by_direct_absorption_percent": 13.7}, "ground_state": {"method": "r²SCAN+rVV10", "program": "dft", "energy_above_hull_meV_per_atom": 0, "magnetic_order": "none"}, "notes_on_the_results": {"notes": ["Every transition is moved up by 0.61 eV, which makes the least direct gap 1.86 eV, as in HSE06. The band gap in HSE06 is 1.68 eV, and without phonons nothing is absorbed between the two.", "The transition across r²SCAN+rVV10's least direct gap, at the zone-boundary point k = (1, 0, 0), is forbidden or nearly so: its Kane energy 2|p|²/m is under 0.01 eV. The first transition at that point whose mean Kane energy is 1 eV or more lies 1.94 eV higher.", "Direct absorption that is under 1 per μm, but can still matter in a thick piece, begins at the least direct gap of 1.86 eV.", "Some polarisation reaches 1 per μm at 2.18 eV, and at 2.39 eV all of them do, a spread of 0.22 eV. The first polarisation lies along c and the last perpendicular to the bc plane, 87° apart.", "Up to 9 eV, the mean ε₂, smoothed, has peaks of 9.9 at 3.5 eV, 5.4 at 4.5 eV and 8.7 at 6.2 eV.", "Light of 589 nm lies above the direct gap, so the index there is the real part of a complex one, which we haven't tested and which can change fast with the wavelength. The mean index rises by 0.2461 from 656 to 486 nm, for an Abbe number of 7.7, which doesn't count, since the crystal absorbs at or near those wavelengths.", "Sunlight (AM1.5G) offers 22.9 mA/cm² above the band gap of 1.68 eV, of which a film 500 nm thick on a mirror, with no reflection at its front, absorbs 10.9 by direct transitions. With only the radiative loss of a perfect absorber with that gap, a film's efficiency would be 13.7%.", "Spin–orbit coupling, which is left out, narrows the least direct gap by 0.08 eV, and may move the onsets by as much."]}, "run_times": {"this_property": ["HSE06 single point with band energies (8 atoms, 80 k-points, bands at 5 k-points): 18 s on 16 vCPUs (AMD EPYC 9R45).", "r²SCAN+rVV10 single point with independent-particle optics, 2 runs (8 atoms, 96 k-points): 26 s (1 k-point for the optics, 23 empty bands) and 6.7 min (49 empty bands) on 4 vCPUs (AMD EPYC).", "Together these used 33 vCPU-minutes."]}}